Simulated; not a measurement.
{"material": "amorphous Al₅₁Y₂₅Hf₂₄ oxide", "family": "amorphous high-κ oxides", "design": {"base": "Al", "second": "Y", "second_percent": 25, "third": "Hf", "third_percent": 24, "fourth": null, "fourth_percent": 0, "nitrogen": 0}, "nominal_atomic_percent": {"Al": 19.47, "Hf": 9.16, "O": 61.83, "Y": 9.54}, "method": "One cell of this glass, which learned potentials quenched from the melt and DFT then relaxed. One cell's values scatter about the glass's. Springs kept the hot anions from pairing. So fast a quench leaves more disorder than a real glass has, and the composition may really crystallise or unmix. VASP then calculated the cells in r²SCAN+rVV10 at one k-point, without spin. A cell counts as relaxed if no force is over 0.15 eV/Å. A learned potential proposes how the ions follow a strain or a field, and directions in which it slides are pinned. That can leave one cell's modulus a fifth too high. The moduli are Voigt's averages, an upper bound. Neighbours are counted within 1.32 times the cation's usual distance to its three nearest anions, and their means are over the cations. The mean bond length averages each kind of bond's median. The formation energy is from the elements' crystals and molecules, whose runs had their own cutoff and k-meshes, with no correction. The electrons' responses are plain r²SCAN's. The spectrum is of independent electrons on a finer mesh, with the empty bands raised by HSE06's shift. Tauc's line is fitted where α is 30,000 to 200,000 per cm, and no gap is given where it ends well below the cells' lowest transitions. The index is at 633 nm, from ε∞ in a finite field, with that spectrum's dispersion.", "check_against_measurements": {"summary": "Against measurements on dense films and bulk glasses of oxides and oxynitrides, this method's mean error, and its root-mean-square error in a change, were: density 1% low and 5% (45 cases); Young's modulus 18% low and 21% (29 cases); index 1% high and 3% (34 cases); dielectric constant κ 3% low and 37% (76 cases); Tauc gap 13% low and 23% (31 cases, and 1 with no value). Over amorphous materials of all sorts, they were 1% high and 2% for 50 bond lengths, and 1% high and 13% for 53 coordination numbers. No formation energy or thermal conductivity was compared.", "properties": {"density": {"bar": "met", "least_change_taken_as_resolved": "12%"}, "Young's modulus": {"bar": "missed, with an error in a change of 21% (23% among films), against a bar of 11% and 64% for predicting no change", "least_change_taken_as_resolved": "26%"}, "refractive index": {"bar": "missed, with an error in a change of 4.1% among films, against a bar of 3.5% and 19% for predicting no change", "least_change_taken_as_resolved": "7%"}, "dielectric constant κ": {"bar": "missed, with an error in a change of 37% (45% among films), against a bar of 15% and 90% for predicting no change", "least_change_taken_as_resolved": "57%"}, "Tauc gap": {"bar": "missed, with an error in a change of 23%, against a bar of 9% and 39% for predicting no change", "least_change_taken_as_resolved": "26%"}, "mean bond length": {"bar": "missed, with an error in a change of 2.7% among films, against a bar of 2% and 22% for predicting no change", "least_change_taken_as_resolved": "4%"}, "mean coordination number": {"bar": "missed, with an error in a change of 13% (15% among films), against a bar of 10% and 69% for predicting no change", "least_change_taken_as_resolved": "17%"}}}, "atoms_in_the_cell": {"Al": 19, "Hf": 10, "O": 62, "Y": 9}, "density_g_per_cm3": 5.513, "youngs_modulus_gpa": 126.595, "mean_coordination": 5.395, "mean_bond_length_angstrom": 2.038, "formation_energy_ev_per_atom": -3.498, "bulk_modulus_gpa": 94.915, "shear_modulus_gpa": 49.54, "failures": [], "structure_from_the_learned_potential": {"cubic_cell_side_angstrom": 10.742, "positions_angstrom": {"Al": [[2.215, 0.933, 6.388], [4.986, 0.46, 5.702], [10.65, 6.086, 5.827], [5.234, 1.601, 0.356], [1.872, 9.99, 8.92], [5.623, 7.65, 8.128], [10.515, 2.032, 4.863], [1.498, 10.346, 3.615], [7.214, 4.091, 1.494], [10.559, 5.441, 8.673], [2.468, 0.414, 0.558], [10.248, 3.984, 0.64], [5.527, 5.203, 10.157], [8.34, 1.606, 7.095], [3.181, 7.695, 2.96], [1.679, 3.742, 6.824], [0.633, 1.745, 9.029], [4.595, 4.072, 2.076], [8.896, 8.736, 3.44]], "Hf": [[4.85, 8.707, 0.259], [4.597, 5.5, 5.427], [5.75, 10.354, 2.986], [6.761, 8.204, 5.242], [6.311, 2.642, 4.412], [7.251, 10.157, 9.699], [9.27, 5.044, 3.417], [10.212, 9.352, 0.116], [2.136, 7.536, 9.808], [0.539, 7.116, 2.187]], "O": [[7.257, 0.962, 3.255], [2.35, 10.371, 5.23], [9.598, 4.675, 9.911], [5.563, 10.712, 0.976], [4.53, 6.939, 6.938], [6.298, 1.448, 9.678], [5.4, 5.334, 1.205], [10.483, 3.244, 3.588], [4.719, 4.07, 3.817], [7.55, 3.81, 3.387], [9.259, 6.482, 8.104], [0.461, 7.642, 6.379], [3.141, 9.799, 10.292], [1.647, 8.536, 3.498], [7.119, 8.901, 3.261], [7.042, 4.263, 10.428], [6.492, 6.286, 5.07], [8.744, 0.338, 0.162], [4.486, 4.099, 9.289], [9.81, 1.936, 8.29], [2.718, 8.615, 8.109], [0.36, 4.856, 7.077], [0.604, 5.784, 4.254], [6.436, 1.389, 6.144], [5.807, 3.964, 6.142], [3.891, 1.189, 6.85], [0.971, 0.319, 10.249], [1.315, 2.342, 5.727], [8.705, 8.848, 5.225], [4.037, 7.023, 10.229], [6.776, 8.398, 0.357], [2.963, 3.703, 1.69], [8.953, 2.013, 5.543], [5.267, 9.573, 5.138], [7.571, 3.133, 7.818], [1.38, 5.737, 9.492], [2.825, 4.574, 5.823], [8.208, 5.542, 1.717], [1.319, 0.428, 7.778], [9.974, 7.402, 0.591], [9.523, 7.135, 3.267], [1.89, 2.909, 8.337], [0.564, 2.813, 10.608], [0.029, 0.547, 3.968], [5.773, 2.781, 1.581], [3.533, 1.703, 10.682], [0.496, 8.801, 9.114], [2.209, 0.336, 2.23], [8.847, 3.015, 1.213], [8.037, 0.017, 7.931], [0.156, 5.054, 1.843], [6.353, 6.272, 8.988], [1.424, 8.362, 0.777], [2.432, 6.305, 2.218], [3.737, 7.05, 4.463], [4.841, 1.161, 4.061], [7.138, 7.947, 7.177], [9.785, 9.627, 2.192], [5.536, 9.198, 8.999], [9.042, 5.447, 5.423], [4.38, 8.766, 2.267], [8.733, 8.798, 9.553]], "Y": [[8.15, 6.633, 10.517], [7.56, 5.322, 6.993], [5.369, 2.607, 7.902], [1.855, 4.276, 3.45], [9.412, 8.639, 7.426], [2.561, 3.806, 10.294], [2.545, 8.211, 5.987], [8.347, 2.565, 9.803], [9.198, 1.1, 2.34]]}}, "structure_relaxed_by_dft": {"cubic_cell_side_angstrom": 10.72, "positions_angstrom": {"Al": [[2.199, 0.932, 6.371], [4.968, 0.463, 5.697], [10.63, 6.078, 5.804], [5.221, 1.588, 0.35], [1.876, 9.95, 8.886], [5.619, 7.657, 8.096], [10.472, 2.03, 4.866], [1.481, 10.307, 3.617], [7.165, 4.118, 1.476], [10.544, 5.438, 8.653], [2.461, 0.398, 0.552], [10.215, 3.977, 0.646], [5.482, 5.245, 10.147], [8.289, 1.602, 7.065], [3.179, 7.666, 2.936], [1.678, 3.738, 6.82], [0.623, 1.735, 9.006], [4.583, 4.039, 2.082], [8.883, 8.729, 3.434]], "Hf": [[4.863, 8.686, 0.267], [4.601, 5.478, 5.403], [5.729, 10.342, 2.992], [6.743, 8.187, 5.219], [6.323, 2.627, 4.416], [7.251, 10.143, 9.683], [9.236, 5.031, 3.402], [10.199, 9.344, 0.118], [2.148, 7.519, 9.81], [0.532, 7.095, 2.195]], "O": [[7.241, 0.968, 3.245], [2.35, 10.348, 5.216], [9.584, 4.665, 9.884], [5.548, 10.682, 0.973], [4.539, 6.929, 6.906], [6.29, 1.444, 9.658], [5.424, 5.299, 1.239], [10.444, 3.209, 3.562], [4.708, 4.047, 3.817], [7.51, 3.825, 3.368], [9.241, 6.482, 8.103], [0.463, 7.634, 6.357], [3.132, 9.752, 10.27], [1.652, 8.505, 3.5], [7.105, 8.892, 3.25], [7.011, 4.283, 10.383], [6.496, 6.262, 5.049], [8.734, 0.337, 0.174], [4.456, 4.112, 9.285], [9.785, 1.931, 8.246], [2.733, 8.572, 8.087], [0.364, 4.857, 7.062], [0.605, 5.768, 4.236], [6.423, 1.371, 6.153], [5.802, 3.951, 6.135], [3.87, 1.201, 6.835], [0.968, 0.305, 10.224], [1.294, 2.347, 5.723], [8.687, 8.844, 5.213], [4.057, 6.969, 10.248], [6.787, 8.392, 0.35], [2.954, 3.67, 1.691], [8.884, 2.037, 5.502], [5.249, 9.56, 5.12], [7.544, 3.131, 7.799], [1.378, 5.726, 9.482], [2.822, 4.569, 5.823], [8.213, 5.536, 1.69], [1.305, 0.416, 7.758], [9.956, 7.398, 0.6], [9.496, 7.123, 3.272], [1.889, 2.896, 8.327], [0.542, 2.791, 10.592], [0.019, 0.525, 4.01], [5.758, 2.764, 1.567], [3.523, 1.684, 10.647], [0.52, 8.757, 9.109], [2.191, 0.319, 2.226], [8.806, 3.022, 1.211], [8.026, 0.015, 7.907], [0.154, 5.039, 1.846], [6.334, 6.283, 8.964], [1.433, 8.345, 0.796], [2.432, 6.275, 2.199], [3.751, 7.025, 4.432], [4.83, 1.178, 4.062], [7.133, 7.947, 7.153], [9.797, 9.614, 2.2], [5.524, 9.19, 8.986], [9.028, 5.429, 5.42], [4.378, 8.75, 2.267], [8.735, 8.791, 9.524]], "Y": [[8.156, 6.615, 10.457], [7.542, 5.317, 6.988], [5.338, 2.618, 7.902], [1.85, 4.244, 3.448], [9.402, 8.648, 7.395], [2.54, 3.802, 10.285], [2.558, 8.176, 5.964], [8.328, 2.575, 9.775], [9.195, 1.126, 2.339]]}}, "run_times": ["melt and quench on the learned potential PET-MAD-S 1.6 (with VASP's single points, to correct its pressure), 6 runs (97 to 102 atoms): 7,751 to 8,494 s each on 4 vCPUs (AMD EPYC).", "r²SCAN+rVV10 relaxation in VASP, 6 runs (97 to 102 atoms): 238 to 437 s each on 16 vCPUs (AMD EPYC, Intel Xeon).", "r²SCAN response to a field in VASP, 4 runs (97 to 102 atoms): 790 to 5,151 s each on 16 vCPUs (AMD EPYC, Intel Xeon).", "r²SCAN+rVV10 force constants in VASP, 4 runs (97 to 102 atoms): 524 to 839 s each on 16 vCPUs (AMD EPYC, Intel Xeon).", "r²SCAN+rVV10 elastic constants in VASP, 6 runs (97 to 102 atoms): 903 to 4,817 s each on 16 vCPUs (AMD EPYC, Intel Xeon).", "HSE06 levels in VASP, 4 runs (97 to 102 atoms): 187 to 533 s each on 16 vCPUs (AMD EPYC, Intel Xeon).", "r²SCAN optical spectrum in VASP, 4 runs (97 to 102 atoms): 656 to 1,270 s each on 16 vCPUs (AMD EPYC, Intel Xeon)."]}